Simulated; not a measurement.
{"formula": "Sc4AuGaC2", "space_group": "P-6m2", "property": "orbital make-up of the electronic states", "method": {"name": "r²SCAN, with Löwdin's projections of the states", "program": "our DFT code", "known_error": "In our tests on 61 crystals, our DFT code and VASP agreed within 0.05 eV on a centre and 1 point on a share nine times in ten, but another choice of orbitals often changes a share by 10 to 60% of itself, and typically moves a centre by 0.1 eV, or by 0.3 for an early metal's d and 0.7 for a metal's p."}, "notes": ["Our DFT code projects the states on free atoms' orbitals, made orthogonal by Löwdin's method, and our own script averages over energy, so counts and shares are approximate.", "A shell's centre is the mean energy of the middle 80% of its filled states, over all its element's atoms, and its marks are the means around their 10% and 90% points. Its count includes its share of the bonds, so a formally empty shell has one too.", "Energies are from the Fermi level, and states are counted down to −12 eV, or −17 for Sc 3d, Ga 4s, Ga 4p and C 2p. A shell may have gaps between its marks, so its centre is a mean and needn't be a level. Weight in a distant band can pull a mark far out, and the centre too.", "Densities of states are of both spins, and are converged to about 5%, except beside narrow peaks and in dips. Those at the Fermi level are averaged over about 0.1 eV, so beside a steep edge they take in its tail.", "The rest of the states lies in shells that aren't named, such as most elements' outer s, or in no orbital, as between the atoms. Most metals' empty p shells aren't projected on, so their neighbours' counts and shares take in part of that weight.", "The d shell of Sc is wide enough to take in part of the neighbours' states, so its weight in the filled states and at the Fermi level can be too high.", "These states are calculated without spin–orbit coupling, which would split Au 5d."], "caution": "The crystal's structure or ground state is in some doubt; see the notes after the results.", "structure": {"cell": {"a": 3.364, "c": 13.802}, "sites": [["Sc", "2g", 0, 0, 0.3348], ["Sc", "2h", "1/3", "2/3", 0.158], ["Au", "1a", 0, 0, 0], ["Ga", "1d", "1/3", "2/3", 0.5], ["C", "2i", "2/3", "1/3", 0.241]], "relaxed_in": "r²SCAN", "starting_structure": "a calculated one from the Open Quantum Materials Database"}, "values": {"filled_shells": {"Sc 3d": {"electrons_per_atom": 1.7, "centre_eV": null, "lower_mark_eV": null, "upper_mark_eV": -0.5}, "Au 5d": {"electrons_per_atom": 9.7, "centre_eV": -5.09, "lower_mark_eV": -5.7, "upper_mark_eV": -3.9}, "Ga 4s": {"electrons_per_atom": 1.4, "centre_eV": -5.51, "lower_mark_eV": -7.5, "upper_mark_eV": -2.7}, "Ga 4p": {"electrons_per_atom": 2.3, "centre_eV": -1.56, "lower_mark_eV": null, "upper_mark_eV": -0.5}, "C 2p": {"electrons_per_atom": 3.5, "centre_eV": -2.24, "lower_mark_eV": -3.4, "upper_mark_eV": -1.5}}, "states_at_the_fermi_level_per_eV_per_atom": 0.5, "mean_states_per_eV_per_atom_in_ranges_from_the_fermi_level": {"−1.5 to 0 eV": 0.36, "−0.3 to 0 eV": 0.3, "0 to 0.3 eV": 0.6, "0 to 1.5 eV": 0.54}, "shares_at_the_fermi_level_percent": {"Sc 3d": 68, "Ga 4p": 9, "C 2p": 3, "Ga 4s": 1, "Au 5d": 1, "the rest": 18}, "states_at_the_fermi_level_per_eV_per_atom_of_its_element": {"Sc 3d": 0.67, "Au 5d": 0.031, "Ga 4s": 0.036, "Ga 4p": 0.37, "C 2p": 0.057}}, "ground_state": {"method": "r²SCAN", "program": "our DFT code", "energy_above_hull_meV_per_atom": 72, "magnetic_order": "ferromagnetic", "kind_of_order_is_decided_in_this_method": false}, "notes_on_the_results": {"notes": ["Part of Sc 3d lies far down, among the s bands, which pull its lower mark down to −7.4 eV, and can pull its centre too, which comes out at −2.39 eV, so neither is given as a value.", "Part of Ga 4p lies far down, among the s bands, which pull its lower mark down to −5.6 eV, so that isn't given as a value.", "Within 1.5 eV of the Fermi level the density of states, per eV and atom and averaged over about 0.1 eV, is highest (1.29) at the lower end of that range. Within 1.5 eV of the Fermi level it is lowest (0.13) at −1.00 eV.", "The remaining notes are on the crystal's structure and ground state.", "The magnetic order is undecided, since no order with opposed spins was tried. DFT often gives a metal weak moments that the real one lacks, so this one's may not be real."]}, "run_times": {"this_property": ["Our DFT code, r²SCAN single point with density of states (8 atoms, 432 k-points, 2,420-point k-mesh for the density of states, spin-polarised): 58 s on 16 vCPUs (Intel Xeon)."]}}